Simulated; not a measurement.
{"formula": "Ba2Ag5In5", "space_group": "Pmmm", "property": "orbital make-up of the electronic states", "method": {"name": "r²SCAN, with Löwdin's projections of the states", "program": "our DFT code", "known_error": "In our tests on 61 crystals, our DFT code and VASP agreed within 0.05 eV on a centre and 1 point on a share nine times in ten, but another choice of orbitals often changes a share by 10 to 60% of itself, and typically moves a centre by 0.1 eV, or by 0.3 for an early metal's d and 0.7 for a metal's p."}, "notes": ["Our DFT code projects the states on free atoms' orbitals, made orthogonal by Löwdin's method, and our own script averages over energy, so counts and shares are approximate.", "A shell's centre is the mean energy of the middle 80% of its filled states, over all its element's atoms, and its marks are the means around their 10% and 90% points. Its count includes its share of the bonds, so a formally empty shell has one too.", "Energies are from the Fermi level, and states are counted down to −12 eV, or −17 for Ba 5p, In 5s and In 5p. A shell may have gaps between its marks, so its centre is a mean and needn't be a level. Weight in a distant band can pull a mark far out, and the centre too.", "Densities of states are of both spins, and are converged to about 5%, except beside narrow peaks and in dips. Those at the Fermi level are averaged over about 0.1 eV, so beside a steep edge they take in its tail.", "The rest of the states lies in shells that aren't named, such as most elements' outer s, or in no orbital, as between the atoms. Most metals' empty p shells aren't projected on, so their neighbours' counts and shares take in part of that weight.", "The empty d shell of Ba is projected on for the shares, and not for the counts.", "The d shell of Ba is wide enough to take in part of the neighbours' states, so its weight at the Fermi level can be too high.", "These states are calculated without spin–orbit coupling, which would split Ba 5p and In 5p."], "values": {"filled_shells": {"Ba 5p": {"electrons_per_atom": 6.0, "centre_eV": -14.04, "lower_mark_eV": -14.2, "upper_mark_eV": -13.7}, "Ag 4d": {"electrons_per_atom": 9.8, "centre_eV": -4.99, "lower_mark_eV": -5.8, "upper_mark_eV": -4.2}, "In 5s": {"electrons_per_atom": 1.4, "centre_eV": -5.53, "lower_mark_eV": -8.0, "upper_mark_eV": -1.3}, "In 5p": {"electrons_per_atom": 2.5, "centre_eV": -2.76, "lower_mark_eV": -6.8, "upper_mark_eV": -0.4}}, "states_at_the_fermi_level_per_eV_per_atom": 0.46, "mean_states_per_eV_per_atom_in_ranges_from_the_fermi_level": {"−1.5 to 0 eV": 0.39, "−0.3 to 0 eV": 0.53, "0 to 0.3 eV": 0.42, "0 to 1.5 eV": 0.43}, "shares_at_the_fermi_level_percent": {"In 5p": 43, "Ba 5d": 29, "In 5s": 7, "Ag 4d": 4, "the rest": 17}, "states_at_the_fermi_level_per_eV_per_atom_of_its_element": {"Ba 5d": 0.79, "Ag 4d": 0.048, "In 5s": 0.077, "In 5p": 0.47}}, "structure": {"cell": {"a": 4.615, "b": 6.061, "c": 10.924}, "sites": [["Ba", "1a", 0, 0, 0], ["Ba", "1g", 0, 0.5, 0.5], ["Ag", "1d", 0.5, 0, 0.5], ["Ag", "4v", 0.5, 0.248, 0.2563], ["In", "1f", 0.5, 0.5, 0], ["In", "2q", 0, 0, 0.3351], ["In", "2r", 0, 0.5, 0.1838]], "relaxed_in": "r²SCAN", "starting_structure": "a calculated one from the Alexandria database"}, "ground_state": {"method": "r²SCAN", "program": "our DFT code", "energy_above_hull_meV_per_atom": 89, "magnetic_order": "none"}, "notes_on_the_results": {"notes": ["Within 1.5 eV of the Fermi level the density of states, per eV and atom and averaged over about 0.1 eV, is highest (0.56) at −0.20 eV. Within 1.5 eV of the Fermi level it is lowest (0.28) at −1.10 eV.", "The remaining notes are on the crystal's structure and ground state.", "Another structure of this formula, one built by analogy with a form of Ba₂Ag₅Al₅, in space group Amm2, lies 25 meV per atom below the crystal."]}, "run_times": {"this_property": ["Our DFT code, r²SCAN single point with density of states, 2 runs (12 atoms, 192 k-points, 924-point k-mesh for the density of states): 86 to 88 s each on 16 vCPUs (Intel Xeon).", "Of these, the runs added for the analysis of the shells (methods run: r²SCAN) used 23 vCPU-minutes.", "Of these, the runs added for the analysis of the Fermi level (methods run: r²SCAN) used 23 vCPU-minutes.", "A calculation may also rest on runs that weren't added for it."]}}